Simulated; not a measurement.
{"material": "amorphous Sb₁₀Si₅Se₄₉.₃Te₃₅.₇", "family": "chalcogenide glasses", "design": {"Ge": 0, "As": 0, "Sb": 10, "Si": 5, "Ga": 0, "chalcogens": {"Se": 58, "Te": 42}}, "nominal_atomic_percent": {"Sb": 10, "Si": 5, "Se": 49.3, "Te": 35.7}, "method": "One small cell of this glass, which a learned potential quenched from the melt. r²SCAN-D3 in the DFT code relaxed the atoms without spin, in a cell whose volume the potential had set, and HSE06 was run on the result. A gap lies between a cell's highest filled and lowest empty levels at Γ. The gap without tail states leaves about four orbitals per hundred atoms out of each band. The formation energy is from the elements' crystals, with no correction. The quench is many orders of magnitude faster than any real melt's, and the glass has no hydrogen or pores, so a deposited film may be denser or lighter. This composition may crystallise or unmix when it is really melted. In tests r²SCAN-D3 lowered the potential's resting cells by 20 to 75 meV/atom, so the potential's structures are approximate. No glass with Sb and without Ge was compared with measurements. In such selenides this potential has given Sb four Se at 2.72 Å, where measured Ge–Ga–Sb–Se glasses have three at 2.58 Å, so this network may be its artefact.", "check_against_measurements": "None of these values has been checked against measurements.", "atoms_in_the_cell": {"Sb": 8, "Se": 39, "Si": 4, "Te": 28}, "shows_crystalline_order": false, "formation_energy_ev_per_atom": -0.046, "relaxation": {"converged": true, "steps": 31, "energy_change_ev": -2.783, "largest_force_left_ev_per_angstrom": 0.04}, "structure_from_the_learned_potential": {"cubic_cell_side_angstrom": 13.778, "positions_angstrom": {"Sb": [[0.834, 13.28, 12.191], [7.483, 7.23, 4.002], [2.991, 13.723, 4.519], [0.338, 12.039, 2.052], [1.81, 6.151, 9.998], [4.843, 10.392, 4.164], [3.245, 7.115, 2.712], [8.232, 9.821, 12.71]], "Se": [[5.683, 3.752, 5.453], [13.711, 1.947, 12.427], [12.141, 12.141, 0.218], [1.903, 2.986, 13.286], [2.147, 13.268, 0.679], [6.642, 2.259, 7.037], [3.035, 6.321, 12.34], [11.332, 5.639, 8.188], [6.27, 5.005, 9.983], [6.118, 8.336, 12.538], [2.83, 0.077, 10.51], [8.183, 10.808, 10.265], [11.403, 8.453, 0.707], [0.391, 8.524, 3.36], [2.447, 11.191, 4.85], [7.012, 9.063, 7.085], [8.889, 8.832, 5.606], [5.017, 3.206, 10.74], [10.429, 0.213, 11.263], [3.817, 9.405, 1.451], [0.827, 9.26, 13.403], [13.426, 0.289, 3.698], [4.648, 8.169, 9.182], [6.987, 11.793, 0.184], [0.173, 5.703, 1.221], [1.779, 9.78, 10.236], [11.657, 9.841, 11.056], [2.802, 9.232, 8.171], [7.468, 9.241, 2.296], [5.959, 11.072, 6.538], [3.918, 0.476, 6.911], [11.843, 11.36, 4.755], [5.493, 6.156, 1.648], [13.468, 5.457, 11.343], [9.401, 6.113, 2.606], [4.246, 7.778, 4.987], [9.918, 7.147, 11.443], [10.9, 3.779, 12.907], [0.778, 5.441, 6.069]], "Si": [[1.208, 5.166, 13.012], [12.454, 10.014, 13.188], [13.571, 7.982, 1.222], [5.814, 8.329, 1.019]], "Te": [[9.296, 12.68, 7.576], [0.107, 2.622, 2.766], [5.859, 11.735, 9.929], [8.606, 0.793, 1.033], [5.06, 12.535, 12.463], [6.899, 2.109, 12.892], [10.591, 2.673, 1.433], [13.331, 7.163, 7.546], [13.45, 11.126, 9.62], [8.392, 13.587, 5.118], [2.628, 3.419, 3.782], [8.92, 3.416, 7.48], [11.847, 13.657, 7.316], [8.748, 5.043, 12.418], [10.018, 2.903, 4.972], [4.386, 2.69, 1.711], [8.236, 1.281, 10.564], [5.081, 5.982, 7.882], [11.712, 8.81, 4.455], [9.463, 7.22, 8.931], [6.726, 2.878, 3.237], [10.979, 5.541, 4.484], [0.306, 3.256, 7.343], [5.351, 13.138, 3.121], [12.078, 1.396, 9.633], [2.464, 3.501, 9.14], [1.867, 13.319, 8.188], [9.931, 12.275, 3.256]]}}, "structure_relaxed_by_dft": {"cubic_cell_side_angstrom": 13.778, "positions_angstrom": {"Sb": [[0.705, 13.503, 12.11], [7.697, 7.209, 4.135], [2.725, 13.504, 5.044], [0.366, 12.231, 1.999], [1.857, 6.481, 9.879], [4.301, 10.039, 4.432], [3.209, 6.554, 2.962], [8.151, 9.836, 13.069]], "Se": [[6.189, 4.007, 4.949], [13.68, 2.189, 11.955], [12.127, 12.382, 0.266], [1.919, 3.316, 12.713], [2.051, 13.586, 0.528], [6.549, 2.553, 6.752], [3.089, 6.553, 12.281], [11.022, 5.684, 8.152], [6.543, 5.099, 9.864], [6.19, 8.168, 12.799], [3.088, 13.718, 10.844], [7.973, 10.592, 10.582], [11.349, 8.727, 0.696], [0.385, 8.544, 3.257], [2.017, 11.01, 5.284], [7.239, 9.066, 7.003], [9.076, 9.041, 5.427], [5.145, 3.522, 11.009], [9.465, 13.598, 10.927], [3.472, 8.773, 1.53], [0.788, 9.532, 13.403], [13.426, 0.534, 3.509], [4.866, 8.074, 9.057], [6.888, 11.974, 0.18], [0.225, 5.862, 1.056], [1.977, 9.72, 10.224], [11.692, 10.209, 10.977], [3.092, 9.326, 8.13], [7.041, 9.188, 2.536], [5.851, 10.848, 6.476], [4.119, 13.718, 7.273], [12.001, 11.505, 4.47], [5.507, 5.817, 1.861], [13.447, 6.065, 11.221], [9.354, 6.099, 2.475], [4.034, 7.563, 5.214], [10.067, 7.412, 11.595], [10.738, 3.793, 12.535], [0.494, 5.765, 5.815]], "Si": [[1.18, 5.489, 12.781], [12.407, 10.274, 13.107], [13.508, 8.115, 1.099], [5.602, 8.004, 1.206]], "Te": [[9.651, 12.244, 7.39], [0.742, 2.696, 2.797], [5.529, 11.116, 10.183], [8.861, 0.883, 0.757], [4.66, 11.976, 12.717], [6.854, 2.569, 12.807], [10.822, 2.818, 1.088], [13.269, 6.98, 7.77], [0.041, 11.238, 9.35], [8.555, 13.472, 5.275], [3.156, 3.059, 4.229], [8.964, 3.112, 7.461], [11.984, 13.667, 7.832], [8.715, 5.391, 12.484], [10.304, 2.874, 5.044], [4.826, 1.694, 1.935], [7.336, 1.121, 10.483], [5.219, 5.741, 7.829], [11.98, 8.944, 4.568], [9.56, 7.509, 9.075], [7.287, 2.488, 2.933], [11.043, 5.425, 4.245], [1.161, 3.39, 6.644], [4.796, 12.944, 3.178], [11.314, 1.398, 10.154], [2.002, 3.584, 9.275], [1.856, 13.617, 8.504], [10.102, 12.518, 3.062]]}}, "run_times": ["a learned potential's quench at 0.5 K/ps in LAMMPS, 4 melts to a run, 4 runs (400 to 401 atoms): 4,452 to 5,981 s each on 4 vCPUs (AMD EPYC).", "a learned potential's quench of 6 small cells in LAMMPS (81 atoms): 153 s on 4 vCPUs (Intel Xeon).", "r²SCAN-D3 relaxation, 6 runs (79 to 81 atoms): 188 to 1,106 s each on 16 vCPUs (AMD EPYC, Intel Xeon).", "r²SCAN-D3 single point, 6 runs (79 to 81 atoms): 9 to 24 s each on 16 vCPUs (AMD EPYC, Intel Xeon).", "HSE06 single point, 6 runs (79 to 81 atoms): 29 to 45 s each on 16 vCPUs (AMD EPYC, Intel Xeon)."]}